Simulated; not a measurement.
{"formula": "Sb2O2Se", "space_group": "I4/mmm", "property": "spin–orbit splittings at the band edges", "method": {"name": "r²SCAN with spin–orbit coupling", "program": "dft", "known_error": "In our tests on 11 semiconductors with no atom heavier than tellurium, r²SCAN's split-off energies were typically 5% under the measured ones (in Carrier and Wei, arXiv:cond-mat/0403409), while its gaps are usually too narrow, and its spin splittings have had only one test against measurement (Sakano et al., arXiv:1205.3005)."}, "notes": ["The bands, and so the gap, were made self-consistent with spin–orbit coupling, with no atom moved.", "The crystal has an inversion, which with time reversal keeps every level twofold, so no band's spins are split.", "Coordinates of k are in the reciprocal axes of the conventional cell."], "caution": "The crystal's structure or ground state is in some doubt; see the notes after the results.", "values": {"r²SCAN_gap_without_the_coupling_eV": 0.29, "r²SCAN_gap_with_the_coupling_eV": 0.24, "valence_top_at": "near k = (0.53, 0, 0.04)", "conduction_bottom_at": "Γ", "valence_spin_splitting_meV": 0, "valence_spin_splitting_coefficient_α_eV_Å": 0, "conduction_spin_splitting_meV": 0, "conduction_spin_splitting_coefficient_α_eV_Å": 0}, "structure": {"cell": {"a": 3.783, "c": 11.847}, "sites": [["Sb", "4e", 0, 0, 0.3529], ["O", "4d", 0, 0.5, 0.25], ["Se", "2a", 0, 0, 0]], "relaxed_in": "r²SCAN", "starting_structure": "a guess, made by putting other elements into another crystal's structure, and relaxing or resizing it with learned potentials"}, "ground_state": {"method": "r²SCAN", "program": "dft", "energy_above_hull_meV_per_atom": 160, "magnetic_order": "none"}, "notes_on_the_results": {"notes": ["Without the coupling, neither edge is a threefold level that lies clear of the other bands, so no split-off energy is given.", "The remaining notes are on the crystal's structure and ground state.", "In r²SCAN, a gap as narrow as this crystal's is often half the real one, or less."]}, "run_times": {"this_property": ["r²SCAN+SOC single point with band energies (5 atoms, 200 k-points, with a search for the band edges over many further k-points): 7 s on 16 vCPUs (AMD EPYC)."]}}